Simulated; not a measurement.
{"subject": "A step of wet etching: the Hf–N bond of Hf(OH)₃–NH₂, attacked in water by F⁻, with 3 further water molecules", "context": "The cluster is a free molecule that stands for one site of the oxidised surface of a nitride of Hf, with no lattice to hold it. A metal starts with at most four neighbours here, fewer than it has in many solids, and so may react far more easily than its film. Its levels include its uptake of water, which is taken to be fast, so they aren't like for like with a nonmetal's. It can take up only the case's own few waters, which it shares with any second metal, so it may still have too few. The etchant is met in ammonium fluoride and buffered HF. Clusters and etchants are crossed systematically, so this needn't be a workable etch, and one step's rate isn't a film's etch rate.", "cluster_smiles": "[OH][Hf:1]([OH])([OH])[NH2:2]", "etchant_smiles": "[F-:3]", "numbered_atoms": "1 is the centre, 2 leaves it, and 3 or an atom like it attacks. Protons on N, O, S and halogens are free to move, so the names are of the starting forms.", "total_charge": -1, "method": {"search": "A learned potential (OrbMol-v2), with a correction for the solvent that we fitted to DFT, searched at random for the complexes, intermediates and saddles, with protons passing directly or by way of the other molecules. It kept only paths on which the named etchant breaks the named bond, though a water may bind the centre too, and which leave the cluster's other bonds whole. So an attack by another of the molecules, on another bond or on a capping group may be faster. Most of that search ran on a quicker network that we taught to copy the potential, which then refined the lowest. A second search tried more of the waters on each metal, and other ways of sharing them and their protons, at the minima and saddles of the likelier paths, and a third did so again at those that then seemed to decide the barrier. DFT converged those that seemed clearly lower, and ωB97M-V chose among them. B3LYP-D4 binds each of a metal's ligands about 10 kJ/mol more weakly than ωB97M-V. That, and its liking for H₃O⁺, were then allowed for in choosing those forms, the paths and the side wells. All structures are closed shells, so no path by way of radicals, or of the solid's own electrons and holes, was searched.", "structures_and_vibrations": "B3LYP-D4 in PySCF, in a C-PCM continuum of water with SMD's radii (but at least 2 Å for metals), then converged the lowest candidates, followed each saddle downhill to both its ends by relaxations in short steps, and gave the vibrations, by differences of its forces. Its basis is def2-SVP on H to F, and def2-TZVP on heavier atoms without the main groups' f functions, with diffuse functions on N, chalcogens and halogens. Every structure, vibration and energy here is from DFT or beyond. ", "energies": "Final energies are single points by PySCF, in the def2-TZVPD basis with density fitting, in SMD's continuum of water at 25 °C, with SMD18's radii for Br and I and at least 2 Å for each metal. Elements past Kr have def2's scalar-relativistic core potentials, and there is no other relativity, no spin–orbit coupling and no counterpoise correction. The second continuum is C-PCM, with 1.2 times the van der Waals radii (1.32 Å for H, and at least 2.4 Å for metals) and no surface tensions. The values in a vacuum are on the same structures. There most ions with two or more negative charges don't bind their last electrons, which only the basis holds in. CCSD(T) is a composite estimate of its basis limit in a vacuum, with ωB97M-V's solvation energy added: Hartree–Fock in quadruple zeta, MP2's correlation extrapolated from triple and quadruple zeta (both by PySCF), and Psi4's DLPNO-CCSD(T) less its local MP2 in triple zeta, with its normal cut-offs, but for a tight one on pairs and looser ones on triples. The bases are jun-cc-pV(n+d)Z for H, B to F and Al to Cl, cc-pwCVnZ for the d block, and aug-cc-pwCVnZ less its highest diffuse shell for the heavier p block, with core potentials from Cu on. The d block's outer cores and the heavier p block's d shells are correlated, and other cores are frozen. On 14 small reactions of ours, the local approximation was 0.014 eV (0.6% of their mean size) from canonical CCSD(T) on average, and at most 0.04 eV (3%), and bound every complex a little too weakly.", "charges_and_bond_orders": "Charges, Wiberg's bond orders (both in intrinsic atomic orbitals) and frontier levels are ωB97M-V's in SMD. Atoms are numbered by their lines in that point's own structure, and angles are in degrees.", "free_energies": "A free energy adds to each method's energy the zero-point and thermal terms of a rigid rotor and harmonic oscillator, with Grimme's free-rotor entropy for soft modes, at 1 mol/L. Each state is the lowest arrangement that was found for it, with no symmetry number or entropy of conformers, so values are for one bond. Changes of conformer and of hydrogen bonds, the moves of protons away from an intermediate's centre or within the reactants' and products' complexes, and a metal's uptake of water are all taken to be fast.", "barriers_and_rates": "The barrier is the largest rise in free energy along the path, from the separate reactants, their complex, or any intermediate that is reached before that rise's top. B3LYP-D4, with estimated thermal terms, judges which minima off the path are so reached. But where such a minimum seemed deep enough to raise the barrier, and its way in lay within about 30 kJ/mol of that top, ωB97M-V at 25 °C settles it for all methods. Every method's barrier is along the path that is lowest by ωB97M-V, which needn't be its own lowest. Rates are Eyring's, with no tunnelling or recrossing. The continuum is that of pure water at 25 °C at every temperature, which is a rough stand-in for a hot or concentrated bath, and its own entropy is counted in the energy. Bringing molecules together costs a gas's entropy here, so a barrier from the separate reactants probably grows too fast with temperature, by roughly 15 kJ/mol in 100 K, and these rates give no reliable activation energy."}, "known_errors": "These calculations missed their check against measurements, in every method. On 31 measured rates of molecules in water, ωB97M-V's barriers are 13 kJ/mol (17%) off on average, which is over a hundredfold in rate. It orders 49 of 53 clearly different pairs of molecules' rates rightly, but its differences are about as far off as the measured ones are large. Against 19 etch rates of Si, Ge and their compounds, each taken as one site's barrier, it's 27 kJ/mol (30%) off, and orders only 16 of 21 clear pairs rightly, so it doesn't predict selectivities. Its 22 activation energies are 30 kJ/mol (51%) too low on average. No molecule tested an oxidation, fluoride's attack on Si, or any bond of Si or Ge but Si–O, and nothing tested HfO₂, ZrO₂, a low-k film or any III–V compound but AlN. For metals, ωB97M-V's barriers are 15 kJ/mol (29%) too low on average for eight exchanges on dissolved Al and Ga. Against nine etch rates of metals' oxides they are 44 (54%) too low, and order only 8 of 14 clear pairs rightly. In our own tests, three new searches in place of the one, with an earlier and less thorough way of following them up, moved 102 barriers by 4 kJ/mol (6%) on average, 13 of them by over 10, and by at most 26. Converging and vibrating the structures again in a triple-zeta basis on every atom moved 21 smaller cases' barriers by 1.2 kJ/mol (1.4%) on average, and by at most 4. The forces leave out the grid's response. Adding it, on a finer grid, moved 34 structures' free energies by 0.3 kJ/mol on average (0.4% of a typical barrier), and by at most 3.", "separate_reactants": {"about": "The zero of every level is the cluster alone at 1 mol/L, and the etchant together with its waters at 1 mol/L, each in the continuum. Its metal has taken up no more water there, so the other levels include any that it then binds.", "cluster": {"centre": "Hf2", "centre's_charge": 1.83, "centre's_neighbours": [{"atoms": "Hf2–N1", "group": "NH₂, which leaves", "length_ang": 2.054, "bond_order": 0.94, "charge": -1.02, "hydrogen_bonds_accepted": 0}, {"atoms": "Hf2–O3", "group": "OH", "length_ang": 1.99, "bond_order": 0.88, "charge": -0.87, "hydrogen_bonds_accepted": 0, "angle_from_the_leaving_atom": 107}, {"atoms": "Hf2–O4", "group": "OH", "length_ang": 1.997, "bond_order": 0.85, "charge": -0.88, "hydrogen_bonds_accepted": 0, "angle_from_the_leaving_atom": 110}, {"atoms": "Hf2–O5", "group": "OH", "length_ang": 1.996, "bond_order": 0.87, "charge": -0.88, "hydrogen_bonds_accepted": 0, "angle_from_the_leaving_atom": 108}], "highest_filled_eV": -9.414, "lowest_empty_eV": 0.663}, "etchant_with_its_waters": {"molecules": "F⁻ + 3 H₂O", "highest_filled_eV": -11.043, "imaginary_modes_counted_as_real_per_cm": ["44i"]}}, "mechanism": "binding first: the metal takes a new group, beside its waters or in place of one, and the bond breaks afterwards", "lowest_path_found": [{"point": "the reactants' complex", "molecules": "HfH₉NO₅ + F⁻ + H₂O", "free_energy_at_25_C_kJ_per_mol": {"ωB97M-V": -99.1, "PBE0-D3(BJ)": -84.3, "r²SCAN-D4": -101.7, "LC-ωPBE-D3(BJ)": -95.7, "CCSD(T)": -94.5, "ωB97M-V in C-PCM": -121.1}, "energy_without_thermal_terms_by_ωB97M-V_kJ_per_mol": -186.3, "centre": "Hf2", "centre's_charge": 1.68, "centre's_neighbours": [{"atoms": "Hf2–N5", "group": "NH₃, which leaves", "length_ang": 2.408, "bond_order": 0.32, "charge": -0.8, "hydrogen_bonds_accepted": 0}, {"atoms": "Hf2–O1", "group": "OH", "length_ang": 2.026, "bond_order": 0.81, "charge": -0.89, "hydrogen_bonds_accepted": 0, "angle_from_the_leaving_atom": 87}, {"atoms": "Hf2–O3", "group": "OH", "length_ang": 2.042, "bond_order": 0.77, "charge": -0.93, "hydrogen_bonds_accepted": 0, "angle_from_the_leaving_atom": 85}, {"atoms": "Hf2–O4", "group": "OH", "length_ang": 2.046, "bond_order": 0.76, "charge": -0.91, "hydrogen_bonds_accepted": 0, "angle_from_the_leaving_atom": 85}, {"atoms": "Hf2–O8", "group": "OH₂", "length_ang": 2.313, "bond_order": 0.32, "charge": -0.75, "hydrogen_bonds_accepted": 0, "angle_from_the_leaving_atom": 81}, {"atoms": "Hf2–O9", "group": "OH", "length_ang": 2.07, "bond_order": 0.7, "charge": -0.88, "hydrogen_bonds_accepted": 1, "angle_from_the_leaving_atom": 173}]}, {"point": "saddle 1", "what": "Between the two ends of its descents, Hf2–F6 forms.", "unstable_mode_per_cm": "98i", "that_mode_mostly_changes": ["Hf2–F6"], "free_energy_at_25_C_kJ_per_mol": {"ωB97M-V": -70.4, "PBE0-D3(BJ)": -51.5, "r²SCAN-D4": -73.3, "LC-ωPBE-D3(BJ)": -63.2, "CCSD(T)": -63.2, "ωB97M-V in C-PCM": -88.4}, "energy_without_thermal_terms_by_ωB97M-V_kJ_per_mol": -164.6, "centre": "Hf2", "centre's_charge": 1.67, "centre's_neighbours": [{"atoms": "Hf2–N5", "group": "NH₃, which leaves", "length_ang": 2.398, "bond_order": 0.33, "charge": -0.8, "hydrogen_bonds_accepted": 0}, {"atoms": "Hf2–O1", "group": "OH", "length_ang": 2.042, "bond_order": 0.75, "charge": -0.93, "hydrogen_bonds_accepted": 0, "angle_from_the_leaving_atom": 83}, {"atoms": "Hf2–O3", "group": "OH₂", "length_ang": 2.381, "bond_order": 0.27, "charge": -0.75, "hydrogen_bonds_accepted": 0, "angle_from_the_leaving_atom": 120}, {"atoms": "Hf2–O4", "group": "OH", "length_ang": 2.057, "bond_order": 0.76, "charge": -0.9, "hydrogen_bonds_accepted": 0, "angle_from_the_leaving_atom": 77}, {"atoms": "Hf2–F6", "group": "F", "length_ang": 2.835, "bond_order": 0.11, "charge": -0.7, "hydrogen_bonds_accepted": 2, "angle_from_the_leaving_atom": 65}, {"atoms": "Hf2–O8", "group": "OH", "length_ang": 2.063, "bond_order": 0.75, "charge": -0.91, "hydrogen_bonds_accepted": 0, "angle_from_the_leaving_atom": 163}, {"atoms": "Hf2–O9", "group": "OH", "length_ang": 2.054, "bond_order": 0.72, "charge": -0.93, "hydrogen_bonds_accepted": 0, "angle_from_the_leaving_atom": 83}]}, {"point": "intermediate 1", "what": "an intermediate with the bond whole, and a new group other than water on the metal", "molecules": "HfH₇NO₄F⁻ + 2 H₂O", "free_energy_at_25_C_kJ_per_mol": {"ωB97M-V": -136.2, "PBE0-D3(BJ)": -118.8, "r²SCAN-D4": -134.9, "LC-ωPBE-D3(BJ)": -132.4, "CCSD(T)": -135.8, "ωB97M-V in C-PCM": -162.5}, "energy_without_thermal_terms_by_ωB97M-V_kJ_per_mol": -216.2, "centre": "Hf2", "centre's_charge": 1.69, "centre's_neighbours": [{"atoms": "Hf2–N5", "group": "NH₃, which leaves", "length_ang": 2.418, "bond_order": 0.32, "charge": -0.8, "hydrogen_bonds_accepted": 0}, {"atoms": "Hf2–O1", "group": "OH", "length_ang": 2.103, "bond_order": 0.61, "charge": -0.9, "hydrogen_bonds_accepted": 1, "angle_from_the_leaving_atom": 86}, {"atoms": "Hf2–O3", "group": "OH", "length_ang": 2.066, "bond_order": 0.72, "charge": -0.93, "hydrogen_bonds_accepted": 0, "angle_from_the_leaving_atom": 86}, {"atoms": "Hf2–O4", "group": "OH", "length_ang": 2.062, "bond_order": 0.72, "charge": -0.92, "hydrogen_bonds_accepted": 0, "angle_from_the_leaving_atom": 87}, {"atoms": "Hf2–F6", "group": "F", "length_ang": 2.037, "bond_order": 0.6, "charge": -0.62, "hydrogen_bonds_accepted": 0, "angle_from_the_leaving_atom": 80}, {"atoms": "Hf2–O9", "group": "OH", "length_ang": 2.074, "bond_order": 0.69, "charge": -0.88, "hydrogen_bonds_accepted": 1, "angle_from_the_leaving_atom": 175}]}, {"point": "saddle 2", "what": "Between the two ends of its descents, Hf2–N5 breaks.", "unstable_mode_per_cm": "104i", "that_mode_mostly_changes": ["Hf2–N5"], "free_energy_at_25_C_kJ_per_mol": {"ωB97M-V": -90.3, "PBE0-D3(BJ)": -76.8, "r²SCAN-D4": -94.1, "LC-ωPBE-D3(BJ)": -84.0, "CCSD(T)": -87.1, "ωB97M-V in C-PCM": -109.3}, "energy_without_thermal_terms_by_ωB97M-V_kJ_per_mol": -175.5, "centre": "Hf2", "centre's_charge": 1.75, "centre's_neighbours": [{"atoms": "Hf2–N5", "group": "NH₃, which leaves", "length_ang": 3.172, "bond_order": 0.08, "charge": -0.84, "hydrogen_bonds_accepted": 1}, {"atoms": "Hf2–O1", "group": "OH", "length_ang": 2.081, "bond_order": 0.65, "charge": -0.89, "hydrogen_bonds_accepted": 1, "angle_from_the_leaving_atom": 73}, {"atoms": "Hf2–O3", "group": "OH", "length_ang": 2.008, "bond_order": 0.85, "charge": -0.87, "hydrogen_bonds_accepted": 0, "angle_from_the_leaving_atom": 160}, {"atoms": "Hf2–O4", "group": "OH", "length_ang": 2.074, "bond_order": 0.67, "charge": -0.9, "hydrogen_bonds_accepted": 1, "angle_from_the_leaving_atom": 100}, {"atoms": "Hf2–F6", "group": "F", "length_ang": 2.046, "bond_order": 0.57, "charge": -0.63, "hydrogen_bonds_accepted": 0, "angle_from_the_leaving_atom": 68}, {"atoms": "Hf2–O9", "group": "OH", "length_ang": 2.033, "bond_order": 0.77, "charge": -0.91, "hydrogen_bonds_accepted": 0, "angle_from_the_leaving_atom": 73}]}, {"point": "the products' complex", "molecules": "HfH₅O₅F²⁻ + NH₄⁺ + H₂O", "free_energy_at_25_C_kJ_per_mol": {"ωB97M-V": -119.3, "PBE0-D3(BJ)": -102.9, "r²SCAN-D4": -123.0, "LC-ωPBE-D3(BJ)": -116.3, "CCSD(T)": -114.3, "ωB97M-V in C-PCM": -139.2}, "energy_without_thermal_terms_by_ωB97M-V_kJ_per_mol": -203.7, "centre": "Hf2", "centre's_charge": 1.67, "centre's_neighbours": [{"atoms": "Hf2–N5", "group": "NH₄, which leaves", "length_ang": 4.001, "bond_order": 0, "charge": -0.64, "hydrogen_bonds_accepted": 0}, {"atoms": "Hf2–O1", "group": "OH", "length_ang": 2.078, "bond_order": 0.68, "charge": -0.95, "hydrogen_bonds_accepted": 0}, {"atoms": "Hf2–O3", "group": "OH", "length_ang": 2.143, "bond_order": 0.56, "charge": -0.91, "hydrogen_bonds_accepted": 1}, {"atoms": "Hf2–O4", "group": "OH", "length_ang": 2.099, "bond_order": 0.66, "charge": -0.96, "hydrogen_bonds_accepted": 0}, {"atoms": "Hf2–F6", "group": "F", "length_ang": 2.064, "bond_order": 0.55, "charge": -0.66, "hydrogen_bonds_accepted": 0}, {"atoms": "Hf2–O8", "group": "OH", "length_ang": 2.091, "bond_order": 0.68, "charge": -0.95, "hydrogen_bonds_accepted": 0}, {"atoms": "Hf2–O9", "group": "OH", "length_ang": 2.136, "bond_order": 0.57, "charge": -0.9, "hydrogen_bonds_accepted": 1}]}], "barrier": {"at_25_C_kJ_per_mol": {"ωB97M-V": 45.9, "PBE0-D3(BJ)": 42.1, "r²SCAN-D4": 40.7, "LC-ωPBE-D3(BJ)": 48.4, "CCSD(T)": 48.7, "ωB97M-V in C-PCM": 53.2}, "range_over_the_methods_kJ_per_mol": 12.5, "that_range_as_percent_of_ωB97M-V's_barrier": 27, "by_ωB97M-V_it_runs": "from intermediate 1 to saddle 2", "its_parts_by_ωB97M-V_kJ_per_mol": {"energy_in_a_vacuum": -2.6, "the_continuum": 43.3, "zero_point_energy": 2.0, "thermal_enthalpy": -2.9, "minus_T_times_entropy": 6.1}, "the_same_rise_by_the_structures'_B3LYP-D4_kJ_per_mol": 42.2}, "rates": [{"celsius": 25, "barrier_by_ωB97M-V_kJ_per_mol": 45.9, "log10_of_the_rate_per_second_with_1_mol_per_L_of_etchant": {"ωB97M-V": 4.8, "PBE0-D3(BJ)": 5.4, "r²SCAN-D4": 5.7, "LC-ωPBE-D3(BJ)": 4.3, "CCSD(T)": 4.3, "ωB97M-V in C-PCM": 3.5}}, {"celsius": 80, "barrier_by_ωB97M-V_kJ_per_mol": 46.9, "log10_of_the_rate_per_second_with_1_mol_per_L_of_etchant": {"ωB97M-V": 5.9, "PBE0-D3(BJ)": 6.5, "r²SCAN-D4": 6.7, "LC-ωPBE-D3(BJ)": 5.6, "CCSD(T)": 5.5, "ωB97M-V in C-PCM": 4.9}}], "net_reaction": {"about": "That bond's reaction with the neutral reagent, between separate molecules in the continuum with no explicit water, each at 1 mol/L but for water, which is pure. Against eight measured equilibria, ωB97M-V's net reactions are 28 kJ/mol (109%) too favourable for the four in which HF replaces a borate's OH, and 6 (47%) off on average for the rest. Against the NBS tables (Wagman et al., J. Phys. Chem. Ref. Data 11, Suppl. 2, 1982), ωB97M-V in SMD hydrates a lone HF 14 kJ/mol (43%) too weakly, and a water 4 kJ/mol (16%) too strongly, which by itself makes the side with HF too high.", "smiles": "F + [NH2][Hf]([OH])([OH])[OH] >> N + [OH][Hf]([OH])([OH])[F]", "free_energy_at_25_C_kJ_per_mol": {"ωB97M-V": -125.4, "PBE0-D3(BJ)": -122.3, "r²SCAN-D4": -129.6, "LC-ωPBE-D3(BJ)": -128.9, "CCSD(T)": -124.9, "ωB97M-V in C-PCM": -118.0}, "energy_without_thermal_terms_by_ωB97M-V_kJ_per_mol": -128.9}, "starts_in_the_search": 10613, "series": ["M(OH)₃–NH₂, in which what changes is the element M", "Hf(OH)₃–NH₂ with each etchant"], "structures_ang": {"the separate cluster": ["N 1.105 -0.225 -1.307", "Hf -0.264 0.081 0.194", "O -0.739 -1.718 0.900", "O 0.522 1.240 1.619", "O -1.797 1.097 -0.579", "H 1.235 0.368 -2.128", "H 1.769 -0.999 -1.350", "H -0.648 -2.032 1.810", "H 1.457 1.468 1.714", "H -2.638 0.719 -0.873"], "the reactants' complex": ["O 1.550 -1.911 1.475", "Hf 0.549 -0.387 0.592", "O -0.296 -1.393 -0.972", "O 0.793 0.980 2.094", "N -1.383 -1.100 1.840", "F -1.514 0.594 -2.492", "O 1.029 1.156 -3.083", "O -0.982 1.180 -0.150", "O 2.045 0.391 -0.610", "H 1.625 -2.808 1.123", "H -0.795 -0.901 -1.654", "H 0.303 1.780 2.317", "H -2.189 -0.492 1.673", "H -1.222 -1.099 2.850", "H -1.680 -2.047 1.591", "H 0.070 0.962 -2.941", "H -1.252 1.025 -1.132", "H -0.739 2.112 -0.054", "H 2.646 1.056 -0.244", "H 1.441 0.903 -2.222"], "saddle 1": ["O -1.260 0.471 1.026", "Hf 0.739 0.235 0.680", "O 0.242 -2.089 0.818", "O 1.460 2.115 1.098", "N 0.237 1.460 -1.319", "F -0.415 -1.295 -1.410", "O -2.851 -0.467 -1.245", "O 1.356 -0.266 2.584", "O 2.288 -0.489 -0.459", "H -1.944 0.225 0.378", "H -0.137 -2.063 -0.116", "H 1.887 2.282 1.948", "H -0.470 2.190 -1.202", "H 1.052 1.898 -1.753", "H -0.135 0.774 -1.980", "H -3.423 -1.223 -1.048", "H 1.709 0.397 3.191", "H -0.501 -2.278 1.411", "H 2.103 -1.026 -1.241", "H -1.936 -0.852 -1.364"], "intermediate 1": ["O -0.849 0.959 0.069", "Hf 1.031 0.048 -0.175", "O 1.618 1.684 -1.291", "O 0.354 -1.363 1.168", "N 1.736 1.338 1.745", "F 2.956 -0.597 -0.012", "O -2.994 -0.590 0.237", "O -1.867 -2.345 -1.674", "O 0.601 -1.151 -1.811", "H -1.021 1.809 -0.358", "H 1.106 2.476 -1.497", "H -0.531 -1.416 1.550", "H 1.016 1.991 2.066", "H 1.968 0.746 2.547", "H 2.569 1.899 1.548", "H -2.200 0.024 0.210", "H -2.318 -1.791 -1.000", "H -0.970 -1.934 -1.751", "H 0.781 -0.817 -2.701", "H -2.986 -0.970 1.128"], "saddle 2": ["O -0.417 -1.168 -1.317", "Hf 0.012 -1.307 0.715", "O -0.521 -3.124 1.381", "O -1.780 -0.304 1.006", "N 1.801 1.045 -0.438", "F 1.855 -1.957 0.111", "O -1.531 1.147 -2.227", "O -0.740 2.209 0.363", "O 0.822 -0.341 2.310", "H 0.271 -1.469 -1.927", "H -1.402 -3.275 1.752", "H -2.488 -0.403 0.353", "H 2.300 0.151 -0.432", "H 2.422 1.719 0.017", "H 1.736 1.326 -1.420", "H -1.354 1.709 -1.446", "H 0.141 1.818 0.150", "H -1.233 1.423 0.697", "H 1.249 0.525 2.303", "H -1.141 0.276 -1.952"], "the products' complex": ["O -0.044 -1.220 -1.283", "Hf -1.434 -0.413 0.033", "O 0.014 -0.709 1.586", "O -3.006 -0.180 -1.339", "N 2.495 -0.200 0.759", "F -2.489 0.622 1.475", "O 1.848 1.663 -1.259", "O -2.238 -2.280 0.528", "O -0.688 1.483 -0.604", "H 0.627 -0.667 -1.705", "H -0.199 -0.403 2.478", "H -3.722 -0.828 -1.365", "H 2.911 -1.047 0.361", "H 1.517 -0.422 1.158", "H 3.111 0.155 1.497", "H 2.151 2.576 -1.142", "H -3.026 -2.610 0.078", "H 0.866 1.670 -1.022", "H -1.083 2.287 -0.240", "H 2.387 0.522 0.008"]}, "run_times": ["search by a learned potential (OrbMol-v2) plus a model of solvation, 7 runs (10 to 20 atoms): 53 to 1,173 s each on 16 vCPUs (AMD EPYC, Intel Xeon).", "convergence of saddles, with the descents to their ends, by B3LYP-D4 in C-PCM water, in PySCF, 2 runs (20 atoms): 582 to 614 s each on 8 vCPUs (AMD EPYC).", "relaxation of the lowest candidates by B3LYP-D4 in C-PCM water, in PySCF, 3 runs (20 atoms): 218 to 399 s each on 8 vCPUs (AMD EPYC).", "vibrations by B3LYP-D4 in C-PCM water, in PySCF, 5 runs (20 atoms): 276 to 453 s each on 16 vCPUs (AMD EPYC).", "def2-TZVPD single points in PySCF, in four functionals in SMD water, and in ωB97M-V also in C-PCM and a vacuum, 11 runs (2 to 20 atoms): 11 to 619 s each on 4 vCPUs (AMD EPYC, Intel Xeon).", "search by a learned potential (OrbMol-v2) plus a model of solvation, 4 runs (2 to 10 atoms): 11 to 249 s each on 4 vCPUs (AMD EPYC).", "relaxation of the lowest candidates by B3LYP-D4 in C-PCM water, in PySCF, 6 runs (2 to 10 atoms): 12 to 279 s each on 4 vCPUs (AMD EPYC, Intel Xeon).", "vibrations by B3LYP-D4 in C-PCM water, in PySCF, 6 runs (2 to 10 atoms): 7 to 259 s each on 4 vCPUs (AMD EPYC, Intel Xeon)."]}